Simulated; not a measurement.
{"step": "dmap* + HI* → Hdmap* + I*", "abbreviations": {"Hdmap": "1-dimethylamino-2-propanol, C5H13NO", "dmap": "1-dimethylamino-2-propoxide, C5H12NO"}, "face": "Ni(111)", "about": "Part of a network of reactions for the thermal atomic layer deposition of Ni on itself. The slab was cut from the crystal at rev-vdW-DF2's lattice (a = 3.497 Å), and is 6.1 Å thick, with its lowest 50% of atoms held. It's a magnet in rev-vdW-DF2, with up to 0.7 μB on an atom, and the learned potentials that proposed its structures take no spin. In rev-vdW-DF2's tests of this slab with Cl, CO and an adatom, a finer k-mesh than the energies' moved an energy of adsorption by up to 0.01 eV (0.8%), a wider cell (where the site was the same) by 0.007 eV (0.4%), and more held layers by 0.01 eV (0.6%), where the percentages are of those energies' mean size. r²SCAN+rVV10 makes the clean slab a stronger magnet than rev-vdW-DF2 does (0.81 μB an atom against 0.65), and can stand apart on it: counted from CH₄ and H₂, it puts a C atom 0.48 eV higher, against at most 0.13 on the pure metals without spin.", "method": "Plane-wave PAW DFT in our DFT code. rev-vdW-DF2 made the structures and vibrations, from starts that learned potentials proposed, and r²SCAN+rVV10, optB88-vdW and RPBE are single points on those structures. optB88-vdW is close kin to rev-vdW-DF2, so their agreement shows little, and RPBE has no dispersion, so it binds large fragments too weakly. A star marks what is adsorbed. Each fragment is alone in its cell on a clean face, where a film that grows is crowded and rough. Energies are electronic, with no zero-point energy unless they say so. The slab is Ni64, with its lowest 32 atoms held, in a cell of 0.85 nm² by 25 Å, with a dipole correction. Its k-mesh is 2×2 shifted for structures and 3×3 shifted for energies, which are extrapolated from a Gaussian smearing of 0.2 eV. Each energy had a search for lower electronic states. rev-vdW-DF2's also tested for a magnet, and the other methods have spin only where it found one. Wavenumbers are with the slab held still, so by the reduced mass the stretch of a bond to one of its atoms is too low, by up to about half where that atom is much the lighter. Reactants and products are each at their lowest found, and apart, from runs that aren't among those timed here. Atoms count as bonded within 1.22 times the sum of their covalent radii plus 0.1 Å, and hollows of different stacking aren't told apart.", "search": "The learned potential PET-MAD began 36 scans and 80 guesses with the bonds half made, and refined the lowest. Another learned potential climbed from 32 copies of the lowest tops. DFT tried 1 of the lowest paths, and a lower one may exist. Moves between sites and conformers are taken to be faster than the step. One calculator jumped between all these structures, which is the likely cause of any warning on its trajectory's energy.", "known_errors": ["Against 15 barriers of small molecules on Ru, Rh, Ir and NiAl, derived from measurements (three are those of functionals that match molecular beams, one of them RPBE), the mean absolute error was 0.41 eV (46% of the mean size) in rev-vdW-DF2, 0.50 (55%) in r²SCAN+rVV10, 0.35 (39%) in optB88-vdW and 0.16 (18%) in RPBE. On average rev-vdW-DF2 put the 7 from the gas 0.56 eV (77%) too low, the 5 splittings on the surface 0.29 eV (31%) too low and the 3 recombinations 0.28 eV (22%) too high. In rev-vdW-DF2, 29 differences between them of over 0.2 eV (0.87 on average) were 58% off, and 86% had the right sign. So rev-vdW-DF2 missed our pass mark (0.2 eV and 25%, with differences under 50% off and 85% right in sign). RPBE met it. Trends between faces are barely tested. No measured case had a halogen, a precursor or a large ligand, or was on Mo or a silicide.", "A random 162 steps were searched again on PET-MAD alone, about three times as hard and from another seed. In rev-vdW-DF2 its top was over 0.1 eV lower (about 14% of a typical barrier) in 24, and that much higher in 11. Only 10 of the lower ones were converged saddles that lead to the products, and those were at most 0.5 eV lower.", "As a test of the program alone, VASP made r²SCAN+rVV10 single points on the same structures for 1099 steps of smaller fragments without spin. Its barriers differed from our DFT code's by a mean 0.004 eV (0.6% of their mean size), and by at most 0.03."], "outcome": "On the lowest proposed path DFT couldn't converge this step's saddle, so the barrier is only an estimate, which may be too high or too low. The top is no stationary point: DFT relaxed it with its reacting coordinates held where PET-MAD's path was highest, and with springs on any other bond within the adsorbate that was about to part. ", "reaction_energy_eV": {"rev-vdW-DF2": -1.15, "r²SCAN+rVV10": -1.02, "optB88-vdW": -1.15, "RPBE": -1.46, "range": "0.44 eV, 37% of their mean size (0.13 eV without RPBE)", "signs": "agree"}, "in_rev-vdW-DF2": {"apart": {"dmap*": "O to 3 Ni; N to 1 Ni", "HI*": "I to 2 Ni", "Hdmap*": "N to 1 Ni", "I*": "I to 3 Ni"}, "at_the_top": {"bonds_to_the_slab_Å": {"O7–Ni(s)": [1.88], "N11–Ni(s)": [2.15], "I20–Ni(s)": [2.62, 2.7]}, "own_bonds_Å": {"C1–C5": 1.53, "C5–O7": 1.41, "C5–C8": 1.53, "C8–N11": 1.49, "N11–C12": 1.48, "N11–C16": 1.48, "I20–H21": 1.68}, "bader_charge_e": -0.38, "bader_charges_e": {"C1": 0.01, "C5": 0.56, "O7": -1.04, "C8": 0.28, "N11": -0.91, "C12": 0.28, "C16": 0.28, "I20": 0.11}, "work_function_eV": {"clean": 5.33, "with_it": 3.65}, "d_band_centre_of_the_bonded_atoms_when_clean_eV": -1.46, "moment_of_the_cell_μB": {"clean": 41.45, "with_it": 41.16}, "largest_move_of_a_slab_atom_Å": 0.26, "wavenumbers_cm-1": "124i 32 48 62 72 72 112 154 170 199 216 231 237 303 319 334 348 360 374 434 467 489 547 806 843 887 912 977 994 1043 1060 1074 1111 1144 1156 1212 1251 1283 1314 1332 1344 1371 1392 1401 1409 1417 1422 1423 1430 1445 1783 2818 2836 2862 2874 2881 2887 2943 2966 2974 2980 3003 3032"}}, "run_times": ["a search for a fragment's poses with the learned potential PET-MAD (83 atoms): 732 s on 16 vCPUs (AMD EPYC).", "a search for a step's saddles with the learned potential PET-MAD (85 atoms): 4,123 s on 16 vCPUs (Intel Xeon).", "rev-vdW-DF2 search for a saddle and its ends in our DFT code, with the learned potential PET-MAD choosing the steps, 2 runs (85 atoms): 2,129 to 6,689 s each on 16 vCPUs (AMD EPYC, Intel Xeon).", "rev-vdW-DF2 relaxation of a slab in our DFT code (64 atoms): 78 s on 16 vCPUs (AMD EPYC).", "rev-vdW-DF2 single point on a slab in our DFT code, with a search for lower electronic states, 3 runs (64 to 85 atoms): 123 to 511 s each on 16 vCPUs (AMD EPYC, Intel Xeon).", "r²SCAN+rVV10 single point on a slab in our DFT code, with a search for lower electronic states, 2 runs (64 to 85 atoms): 859 to 1,032 s each on 16 vCPUs (AMD EPYC, Intel Xeon).", "optB88-vdW single point on a slab in our DFT code, with a search for lower electronic states, 2 runs (64 to 85 atoms): 186 to 463 s each on 16 vCPUs (AMD EPYC, Intel Xeon).", "RPBE single point on a slab in our DFT code, with a search for lower electronic states, 2 runs (64 to 85 atoms): 187 to 193 s each on 16 vCPUs (AMD EPYC, Intel Xeon).", "searches for saddles and their ends with a learned potential, and not DFT (85 atoms): 21 s on one shared H100.", "rev-vdW-DF2 force constants of an adsorbate by finite differences in our DFT code, 4 runs (85 atoms): 763 to 1,873 s each on 16 vCPUs (AMD EPYC, Intel Xeon)."]}